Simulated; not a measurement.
{"formula": "VN", "space_group": "Fm-3m", "property": "sound speeds, the Debye temperature, and rough estimates of the thermal conductivity", "method": {"name": "Christoffel's equation for sound, starting from the crystal as relaxed in PBEsol", "program": "dft", "run_in": "PBEsol", "by_quantity": ["Debye temperature, longitudinal speed of sound, transverse speed of sound: PBEsol, from the elastic constants"], "in_general": "The elastic constants, from strained cells in the ground state's own method, give the speeds and the Debye temperature. Cahill's model gives the conductivity of a glass, and Slack's formula a rough one for the crystal, with no scattering calculated and the anharmonicity guessed from Poisson's ratio. In our test on 51 measured crystals, with r²SCAN's elastic constants, Slack's was typically off by a factor of 2.6, either way. The ground state's own program gives the stresses. Our own scripts fit the elastic constants to them, and apply the published formulas."}, "structure": {"cell": {"a": 4.073}, "sites": [["V", "4a", 0, 0, 0], ["N", "4b", 0.5, 0.5, 0.5]], "relaxed_in": "PBEsol", "starting_structure": "a measured one from the Crystallography Open Database"}, "values": {"longitudinal_sound_speed_of_a_polycrystal_in_km/s": 9.48, "shear_sound_speed_of_a_polycrystal_in_km/s": 5.17, "Debye_mean_of_the_sound_speeds_in_km/s": 5.71, "highest_sound_speed_in_any_direction_in_km/s": 10.34, "lowest_sound_speed_in_any_direction_in_km/s": 4.52, "acoustic_impedance_of_a_polycrystal_in_MRayl": 60.5, "Debye_temperature_from_the_elastic_constants_in_K": 835, "least_lattice_thermal_conductivity_at_300_K_by_Cahill's_model_in_W/(m_K)": 1.71, "lattice_thermal_conductivity_at_300_K_by_Slack's_formula_in_W/(m_K)": null}, "notes_on_the_results": {"notes": ["Sound, from the elastic constants by the DFT code's PBEsol: in a polycrystal 9.48 km/s lengthwise and 5.17 in shear, from a bulk modulus of 346 GPa, a shear modulus of 171 GPa and a density of 6.39 g/cm³. Its acoustic impedance is 60.5 MRayl.", "The three waves' speeds in km/s are 10.34, 4.52 and 4.52 along a. Over all directions they range from 4.52 to 10.34.", "Debye temperature: 835 K, from a mean speed of 5.71 km/s, which is over the single crystal's directions and weights the slowest waves most.", "Cahill's model gives 1.71 W/(m K) at 300 K for the conductivity that its lattice would have as a glass, which is roughly the least that it could have.", "In PBEsol it is a metal, whose electrons carry and scatter heat, so Slack's estimate is left out."]}, "run_times": {"this_calculation": ["PBEsol relaxation in a fixed cell for the elastic constants, 2 runs (2 atoms, 28×28×28 k-mesh, 1 step): 22 s each on 16 vCPUs (Intel Xeon)."]}}